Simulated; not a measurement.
{"formula": "Ti2TaIr", "space_group": "P4_2/mmc", "property": "plasma frequency and Fermi velocity", "method": {"name": "r²SCAN", "program": "The DFT code and BoltzTraP2 26.3.1", "known_error": "In our tests on 28 metals, its plasma frequencies missed the measured ones by 13% in the median and were mostly too high, most of all in the magnets Fe and FeSn, at 1.7 and 2.6 times the measured."}, "notes": ["BoltzTraP2 interpolated the bands from 700 irreducible k-points. The sums over the Fermi surface are at 300 K, without spin–orbit coupling. The plasma frequency is Drude's, unscreened. All electrons are taken to have one mean free path λ, which isn't calculated. Correlations that make electrons heavier are left out.", "These are the figures of the magnetic order that is given, and can change much with that order."], "caution": "The crystal's structure or ground state is in some doubt; see the notes after the results.", "values": {"plasma_frequency_eV": 3.9, "rms_fermi_velocity_1e5_m_per_s": 3.71, "resistivity_times_mean_free_path_1e-16_ohm_m2": 12.6, "lowest_plasma_frequency_eV": 3.72, "highest_plasma_frequency_eV": 3.99, "resistivity_times_mean_free_path_along_best_axis_1e-16_ohm_m2": 12.1, "resistivity_times_mean_free_path_along_worst_axis_1e-16_ohm_m2": 13.8}, "structure": {"cell": {"a": 5.032, "c": 5.088}, "sites": [["Ti", "4j", 0.2505, 0, 0], ["Ta", "2f", 0.5, 0.5, 0.25], ["Ir", "2c", 0, 0.5, 0]], "relaxed_in": "r²SCAN", "starting_structure": "a calculated one from the Open Quantum Materials Database"}, "ground_state": {"method": "r²SCAN", "program": "dft", "energy_above_hull_meV_per_atom": 0, "magnetic_order": "antiferromagnetic", "kind_of_order_is_decided_in_this_method": false}, "notes_on_the_results": {"notes": ["The plasma frequency is 3.99 eV in the ab plane and 3.72 along c, with a root mean square of 3.90. On their own k-mesh, these sums have 0.68 states per eV and atom at the Fermi level.", "The resistivity times λ is 12.1 × 10⁻¹⁶ Ω m² in the ab plane and 13.8 along c, with a harmonic mean of 12.6.", "The remaining notes are on the crystal's structure and ground state.", "The magnetic order is undecided, since the lowest states are too close to rank with confidence. DFT often gives a metal weak moments that the real one lacks, so this one's may not be real."]}, "run_times": {"this_property": ["r²SCAN single point with band energies, 5 runs (8 atoms, 686 k-points, spin-polarised): from 15 s (bands at 112 k-points) to 28 s (bands at 320 k-points) on 16 vCPUs (AMD EPYC), summing to 1.8 min.", "BoltzTraP2, band interpolation and Boltzmann transport, 3 runs (8 atoms): from 5 s (14 bands, 112 irreducible k-points) to 14 s (16 bands, 700 irreducible k-points) on 4 vCPUs (AMD EPYC), summing to 24 s.", "Together these used 31 vCPU-minutes."]}}